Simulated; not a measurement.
{"formula": "Nd3Ni13B2", "space_group": "P6/mmm", "property": "magnetic moments under pressure", "method": {"name": "r²SCAN, from cells of slightly less and more volume with the shape and atoms relaxed, at 0 K", "program": "our DFT code", "known_error": "In our tests of r²SCAN on three strongly magnetic metals, the net moment's fall with pressure was within 12% of the measured one in two of them, but three times too small in YFe₂, and in 29 crystals whose d ln m/d ln V was 1 or more, another meta-GGA found no magnetic order in half, and typically differed by a factor of two in the rest; none of those tests used our PAW files with 4f in the core."}, "notes": ["The remaining notes are on the crystal's structure and ground state.", "Nd is calculated as trivalent, with its 4f electrons held in the core, so their moment and levels are left out. Its PAW file is pslibrary's, regenerated with an added f projector that was set by agreement with VASP."], "caution": "The crystal's structure or ground state is in some doubt; see the notes after the results.", "values": {"log_moment_slope_with_log_volume": 2.17, "hydrostatic_bulk_modulus_GPa": 159}, "structure": {"cell": {"a": 4.995, "c": 10.829}, "sites": [["Nd", "1a", 0, 0, 0], ["Nd", "2e", 0, 0, 0.3276], ["Ni", "3g", 0.5, 0, 0.5], ["Ni", "4h", "1/3", "2/3", 0.3196], ["Ni", "6i", 0.5, 0, 0.1329], ["B", "2c", "1/3", "2/3", 0]], "relaxed_in": "r²SCAN", "starting_structure": "a measured one from the Crystallography Open Database"}, "ground_state": {"method": "r²SCAN", "program": "our DFT code", "energy_above_hull_meV_per_atom": 3, "magnetic_order_without_4f_moments": "antiferromagnetic", "kind_of_order_is_decided_in_this_method": false}, "notes_on_the_results": {"notes": ["With 2% less and more volume (steps of 0.02 in ln V), and the shape and atoms relaxed, in the same magnetic order, the pressure changes by +3.34 and −3.04 GPa, which is a bulk modulus of 159 GPa. Each 1% of volume changes a by 0.36% and c by 0.29%.", "The integral of the spin density's size, which is 0.23 μB per atom, changes by −4.24% when squeezed and by +4.42% when stretched, so d ln m/d ln V is 2.17.", "The remaining notes are on the crystal's structure and ground state.", "The magnetic order is undecided, since the lowest states are too close to rank with confidence. DFT often gives a metal weak moments, outside its 4f shells, that the real one lacks, so this one's may not be real. In the real crystal, ordered 4f spins can induce such weak moments, and set their order."]}, "run_times": {"this_property": ["Our DFT code, r²SCAN relaxation in a fixed cell, 5 runs (36 atoms, 300 k-points, spin-polarised): from 47 s (1 step) to 4.5 min (3 steps) on 16 vCPUs, summing to 15 min."]}}